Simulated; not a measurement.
{"formula": "AgScCr2O8·2H2O", "space_group": "P-1", "property": "lattice thermal conductivity", "of": {"temperature_K": 600}, "method": {"name": "the phonons' Boltzmann equation with three-phonon, four-phonon and isotope scattering, and wave-like tunnelling between branches, on forces from r²SCAN", "program": "The DFT code, phono3py 4.13 and FourPhonon 1.3, with our own scripts for the force constants", "known_error": "In our tests near 300 K, some in PBEsol, crystals that were too anharmonic for this method or had imaginary modes came out at 0.3 to 4 times the measured value."}, "notes": ["An element's sites are numbered in the order in which the structure lists them.", "Wavevectors q are in the reciprocal axes of the conventional cell.", "The remaining notes are on the crystal's structure and ground state.", "The gap in r²SCAN is typically 20 to 30% too narrow, by our tests."], "caution": "Some of these results are doubtful; see the notes after them.", "structure": {"cell": {"a": 5.585, "b": 6.04, "c": 7.32, "alpha": 110.95, "beta": 90.16, "gamma": 117.43}, "sites": [["Ag", "1a", 0, 0, 0], ["Sc", "1b", 0, 0, 0.5], ["Cr", "2i", 0.3647, 0.7627, 0.1825], ["O", "2i", 0.1744, 0.9201, 0.2474], ["O", "2i", 0.2196, 0.4201, 0.5613], ["O", "2i", 0.2153, 0.4786, 0.2118], ["O", "2i", 0.319, 0.0367, 0.6759], ["O", "2i", 0.3883, 0.7025, 0.9539], ["H", "2i", 0.2415, 0.493, 0.459], ["H", "2i", 0.2938, 0.5633, 0.697]], "relaxed_in": "r²SCAN", "starting_structure": "a measured one from the Crystallography Open Database"}, "values": {"conductivity_W_per_m_K": null}, "ground_state": {"method": "r²SCAN", "program": "dft", "energy_above_hull_meV_per_atom": 0, "magnetic_order": "none"}, "notes_on_the_results": {"notes": ["The conductivity isn't settled, since at 600 K the calculated widths of its phonons are on average 69.5% of their frequencies, counting none as over 100%, and we trust this perturbation theory only up to 8%. Without four-phonon scattering, whose calculated rates are unsure once they are so high, the mean width would be 11.7%. The fitted force constants give no imaginary phonon.", "The solution itself came to 1.63 W/(m K), as a mean over directions. That and the figures below may be far off, and count as no values. In our tests, crystals that were too anharmonic mostly came out at 0.4 to 0.9 times their measured conductivities, but CuI at 4 times. The force constants were fitted to the forces in 142 randomly displaced supercells, with Born charges found by perturbation theory with r²SCAN.", "By direction, the solution came to 0.87 W/(m K) along a, 1.45 along b and 2.50 along c, and its principal values are 0.86, 1.50 and 2.55. The lowest lies 5° from a.", "The heat capacity is 3.04 MJ/(m³ K). In displacements as large as classical thermal motion's, the cubic forces are 25% of the harmonic ones. The strongest bonds set that figure, which says little of a loosely held atom. Over all the modes, most of which carry little heat, the phonons' widths are on average 69.5% of their frequencies, and would be 11.7% without four-phonon scattering. Four-phonon collisions make 70% of the scattering of those that carry the heat.", "Half of the heat is carried by phonons below 43 cm⁻¹, and nine tenths below 848, in a spectrum that reaches 3518 and whose widest gap runs from 1546 to 3400. Half is carried by free paths of over 0.73 nm, in modes that hold 0.58% of the heat capacity. Half is carried by phonons that are faster than 2.4 km/s, and half by those that live longer than 0.37 ps. These medians follow whichever modes still carry the heat, so more scattering can raise them. Those figures are of the mean over directions. In the worst one, half of the heat is carried by modes that hold 1.1% of the heat capacity, and the carriers' velocities have a median component that way of 1.6 km/s, and their lifetimes a median of 0.13 ps. In the best, those are 0.38%, 1.6 km/s and 0.37 ps.", "By frequency, in steps of 100 cm⁻¹ from zero, the shares of the heat are 66, 10, 5, 1, 2, 0, 0, 1, 10 and 4%, with 1% above 1000. By branch, counted from the lowest at each wavevector, the first 6 carry 20, 25, 15, 2, 2 and 1%, and the other 48 together 35%.", "These are the 8 modes with the largest shares of the heat on this mesh of 441 wavevectors, each with its number of equivalent wavevectors, its frequency, speed and lifetime, and their joint share: branch 2 at q = (0, 1/7, 0), ×2, 26 cm⁻¹, 2.5 km/s, 4.7 ps, 4.7%; branch 1 at q = (1/9, 0, 0), ×2, 13 cm⁻¹, 2.9 km/s, 2.8 ps, 3.6%; branch 2 at q = (1/9, 0, 0), ×2, 22 cm⁻¹, 2.9 km/s, 2.9 ps, 3.6%; branch 2 at q = (1/9, −1/7, 0), ×2, 24 cm⁻¹, 2.8 km/s, 2.3 ps, 2.9%; branch 3 at q = (0, 1/7, 0), ×2, 39 cm⁻¹, 3.9 km/s, 1.1 ps, 2.4%; branch 3 at q = (0, 0, 1/7), ×2, 38 cm⁻¹, 5.0 km/s, 0.71 ps, 2.4%; branch 3 at q = (0, 1/7, −1/7), ×2, 43 cm⁻¹, 4.0 km/s, 0.86 ps, 2.3%; branch 1 at q = (0, 0, 1/7), ×2, 16 cm⁻¹, 2.9 km/s, 1.8 ps, 2.0%. The modes nearest Γ also stand for the longer waves that the mesh misses, so their shares, and those of the lowest frequencies, depend on the mesh. The four-phonon rates are sampled at random, so the lifetime and share of a mode that is scattered mostly that way can be far off.", "It would be 26% higher without four-phonon scattering, the same with one isotope of each element, and the same by relaxation times. Tunnelling between modes gives 93% of it, or 1.5 W/(m K), which is left out of the shares of the heat above. In grains of 100 nm, whose walls scatter every phonon, it is 1.63 W/(m K), or 100% as much. That includes 1.5 W/(m K) of tunnelling, which was calculated again with the walls' scattering added to the modes' widths. Of the heat in those grains, tunnelling aside, half is carried below 44 cm⁻¹ and nine tenths below 849, and the lowest three branches carry 59%. With tunnelling, the conductivity within such a grain is 0.87 W/(m K) along a, 1.44 along b and 2.50 along c. Tunnelling isn't calculated again for the mean values without four-phonon scattering and with one isotope of each element, but is held at 1.5 W/(m K).", "By the fitted force constants, the lowest optical mode at Γ is 59 cm⁻¹, with 74% of its kinetic energy on Ag and 15% on O; and the lowest mode of the waves that double the cell, at q = (1/2, 0, 1/2), is 40 cm⁻¹, with 73% of its kinetic energy on O (42% on O5 and 12% on O4) and 18% on Cr. A mode can be low because its atoms are heavy, so these shares needn't show which atom is held most loosely.", "At 600 K its phonons are strongly damped. Heat then also shifts their frequencies, which is left out, and can change the value by a third or more. The widths and the four-phonon share may be too high, and the conductivity too low, since the crystal has stiff bonds, with phonons up to 3518 cm⁻¹, and where such bonds swing, as in a molecular ion, this method can overstate four-phonon scattering. Hydrogen's zero-point motion is large, and its effect on the force constants is left out. In our test, r²SCAN gave LiH 1.5 times its measured conductivity, and NaH 3 times a pressed pellet's.", "A separate calculation of its harmonic spectrum, by frozen waves, found no imaginary mode at its own wavevectors."]}, "run_times": {"this_property": ["Drawing of randomly displaced supercells: 4 s on 4 vCPUs (AMD EPYC).", "r²SCAN single point, 146 runs: from 8 s (54 atoms, 12 k-points) to 27 s (90 atoms, 16 k-points) on 16 vCPUs (AMD EPYC), summing to 35 min.", "r²SCAN DFPT permittivity and Born charges with their ground state (18 atoms, 80 k-points, further k-points of its own for the field's response): 29 s on 16 vCPUs (AMD EPYC).", "phono3py and FourPhonon, phonon Boltzmann transport with three-phonon scattering and randomly sampled four-phonon processes, after a fit of force constants to given forces (18 atoms, 441 three-phonon q-points): 17 min on 16 vCPUs (AMD EPYC).", "Together these used 14 vCPU-hours."]}}